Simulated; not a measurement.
{"formula": "KLiScCl5", "space_group": "C2/c", "property": "orbital make-up of the electronic states", "method": {"name": "r²SCAN+rVV10, with Löwdin's projections of the states", "program": "our DFT code", "known_error": "In our tests on 61 crystals, our DFT code and VASP agreed within 0.05 eV on a centre and 1 point on a share nine times in ten, but another choice of orbitals often changes a share by 10 to 60% of itself, and typically moves a centre by 0.1 eV, or by 0.3 for an early metal's d and 0.7 for a metal's p."}, "notes": ["Our DFT code projects the states on free atoms' orbitals, made orthogonal by Löwdin's method, and our own script averages over energy, so counts and shares are approximate.", "A shell's centre is the mean energy of the middle 80% of its filled states, over all its element's atoms, and its marks are the means around their 10% and 90% points. Its count includes its share of the bonds, so a formally empty shell has one too.", "Energies are from the valence-band top, and states are counted down to −17 eV. A shell may have gaps between its marks, so its centre is a mean and needn't be a level. Weight in a distant band can pull a mark far out, and the centre too.", "The shares of the highest filled and the lowest empty state are means over any states that are degenerate with them. Those within 0.3 eV can differ, since a flatter band nearby can outweigh that state.", "The rest of the states lies in shells that aren't named, such as most elements' outer s, or in no orbital, as between the atoms. Most metals' empty p shells aren't projected on, so their neighbours' counts and shares take in part of that weight.", "The d shell of Sc is wide enough to take in part of the neighbours' states, so its weight in the filled states can be too high.", "The remaining notes are on the crystal's structure and ground state.", "The gap of a halide in r²SCAN+rVV10 is typically 25 to 35% too narrow, by our tests."], "structure": {"cell": {"a": 8.258, "b": 11.453, "c": 9.338, "beta": 110.92}, "sites": [["K", "4e", 0, 0.3502, 0.25], ["Li", "4e", 0, 0.6876, 0.25], ["Sc", "4a", 0, 0, 0], ["Cl", "4e", 0, 0.0776, 0.25], ["Cl", "8f", 0.1102, 0.1953, 0.6037], ["Cl", "8f", 0.1968, 0.4329, 0.942]], "relaxed_in": "r²SCAN+rVV10", "starting_structure": "a calculated one from the Alexandria database"}, "values": {"filled_shells": {"K 3p": {"electrons_per_atom": 6.0, "centre_eV": -11.0, "lower_mark_eV": -11.1, "upper_mark_eV": -10.9}, "Sc 3d": {"electrons_per_atom": 1.5, "centre_eV": null, "lower_mark_eV": null, "upper_mark_eV": -1.0}, "Cl 3p": {"electrons_per_atom": 5.6, "centre_eV": -1.2, "lower_mark_eV": -2.4, "upper_mark_eV": -0.3}}, "shares_within_0.3_eV_of_the_valence_band_top_percent": {"Cl 3p": 99, "the rest": 1}, "shares_within_0.3_eV_of_the_conduction_band_bottom_percent": {"Sc 3d": 89, "Cl 3p": 7, "the rest": 4}, "shares_of_the_highest_filled_state_percent": {"Cl 3p": 99}, "shares_of_the_lowest_empty_state_percent": {"Sc 3d": 91, "Cl 3p": 5, "the rest": 4}}, "ground_state": {"method": "r²SCAN+rVV10", "program": "our DFT code", "energy_above_hull_meV_per_atom": 28, "magnetic_order": "none"}, "notes_on_the_results": {"notes": ["Part of Sc 3d lies far down, among the s bands, which pull its lower mark down to −10.6 eV, and can pull its centre too, which comes out at −2.46 eV, so neither is given as a value.", "The highest energy at which K 3p holds most of the states is −10.88 eV, and the next band begins 7.45 eV above that."]}, "run_times": {"this_property": ["Our DFT code, r²SCAN+rVV10 single point with density of states (16 atoms, 48 k-points, 567-point k-mesh for the density of states): 47 s on 16 vCPUs (AMD EPYC)."]}}